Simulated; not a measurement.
{"formula": "CaPd2Al3", "space_group": "P6/mmm", "property": "surface energy and work function", "of": {"face": "(1 0 -1 0)", "terminations": ["2 Al, with Pd at 1.08 Å beneath it as cut", "Pd, with Ca at 0.27 Å beneath it as cut"]}, "method": {"name": "r²SCAN on a slab", "program": "dft", "known_error": "In our r²SCAN tests, work functions were 0.2 eV too low on average and up to 0.7 (37 faces of 16 crystals), and five elements' mean surface energies within 21% of measurement; compounds' are untested."}, "notes": ["The surface stress is rough: in our test on one face of a metal, it went from 0.8 to 1.9 N/m with the mesh and the thickness.", "The cut breaks 20.2 Ca–Al (3.27 to 3.43 Å), 10.1 Al–Al (2.80 Å), 10.1 Ca–Pd (3.23 Å) and 10.1 Pd–Al (2.58 Å) bonds per nm², for the two new faces together.", "The slab's two sides differ, so its energy and stress are their means, and any pair of numbers is in the order of the terminations.", "The slab is bare and stoichiometric. A learned potential (PET-OMat) chose its cut and starting positions, from which r²SCAN relaxed it, with its middle held. A reconstruction may have been missed, and no other thickness was tried."], "values": {"mean_surface_energy_J_per_m2": 1.37, "work_function_eV": [4.47, 3.44], "mean_tensile_surface_stress_averaged_over_directions_N_per_m": 1.0, "outer_atoms_move_out_from_slab_middle_A": [{"Al": -0.09}, {"Pd": -0.21}]}, "structure": {"cell": {"a": 9.363, "c": 4.236}, "sites": [["Ca", "1a", 0, 0, 0], ["Ca", "2d", "1/3", "2/3", 0.5], ["Pd", "6l", 0.1833, 0.3666, 0], ["Al", "3f", 0.5, 0, 0], ["Al", "6k", 0.3036, 0, 0.5]], "relaxed_in": "r²SCAN", "starting_structure": "a measured one from the Crystallography Open Database", "slab": {"atoms": 36, "thickness_A": 16.2, "surface_cell": {"a": 4.24, "b": 9.36, "gamma": 90.0}}}, "ground_state": {"method": "r²SCAN", "program": "dft", "energy_above_hull_meV_per_atom": 0, "magnetic_order": "none"}, "notes_on_the_results": {"notes": ["Another cut of this face gives 1.37 J/m²."]}, "run_times": {"this_property": ["The learned potential PET-OMat, first guess at the structure, which DFT may not use (18 atoms): 13 s on 4 vCPUs (AMD EPYC).", "The learned potential PET-OMat, screening and relaxations of candidate slabs, 4 runs (at most 112 atoms): from 33 s (1 face) to 2.9 min (9 faces) on 16 vCPUs, summing to 5.7 min.", "r²SCAN relaxation in a fixed cell, 5 runs (cell with vacuum): from 33 s (54 atoms, 16 k-points, 5 steps) to 2.6 min (108 atoms, 15 k-points, 5 steps) on 16 vCPUs (AMD EPYC), summing to 5.7 min.", "r²SCAN single point, 9 runs: from 14 s (18 atoms, 576 k-points) to 2.7 min (108 atoms, 28 k-points, cell with vacuum) on 16 vCPUs (AMD EPYC), summing to 9.4 min.", "Together these used 5.6 vCPU-hours.", "These runs were for 5 cuts of its faces together."]}}